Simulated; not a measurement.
{"formula": "K2Ga2O(PO4)2", "space_group": "P-1", "property": "effective masses", "method": {"name": "r²SCAN without spin–orbit coupling or phonons, as the bare bands' conductivity masses, averaged over each edge's carriers at 300 K", "program": "The DFT code and BoltzTraP2 26.3.1", "known_error": "We have no test on bands as narrow as its holes', whose masses depend strongly on the functional, and whose real carriers often hop as small polarons, while in our tests the electrons' masses of 12 semiconductors were 8% off HSE06's."}, "notes": ["A carrier's mass is the harmonic mean over directions.", "The distance to the next band is the least at one k-point, among the states within 0.1 eV of the edge.", "Coordinates of k are in the reciprocal axes of the conventional cell.", "The remaining notes are on the crystal's structure and ground state.", "The gap in r²SCAN is typically 20 to 30% too narrow, by our tests."], "values": {"electron_mass_mₑ": 0.53, "electron_masses_by_direction_mₑ": {"at 6° from b": 0.46, "at 20° from the normal to the bc plane": 0.53, "at 3° from the normal to the ab plane": 0.63}, "electron_density_of_states_mass_mₑ": 0.53, "effective_density_of_conduction_states_at_300_K_per_cm3": 9.7e+18, "conduction_bottom_at": "Γ", "distance_to_the_next_conduction_band_eV": 2.88, "hole_mass_mₑ": 6.8, "hole_masses_by_direction_mₑ": {"at 22° from the normal to the ac plane": 4.2, "at 22° from the normal to the bc plane": 7.3, "at 13° from [11−1]": 15}, "hole_density_of_states_mass_mₑ": 6.9, "effective_density_of_valence_states_at_300_K_per_cm3": 4.5e+20, "valence_top_at": "zone-boundary point k = (−0.5, 0.5, 0.5)", "distance_to_the_next_valence_band_eV": 0.01}, "structure": {"cell": {"a": 4.836, "b": 7.269, "c": 7.291, "alpha": 98.68, "beta": 106.24, "gamma": 109.82}, "sites": [["K", "2i", 0.1869, 0.8227, 0.6481], ["Ga", "2i", 0.1755, 0.247, 0.9778], ["P", "2i", 0.3735, 0.6671, 0.2496], ["O", "1a", 0, 0, 0], ["O", "2i", 0.0521, 0.6829, 0.2265], ["O", "2i", 0.3882, 0.2052, 0.5517], ["O", "2i", 0.3105, 0.4376, 0.2172], ["O", "2i", 0.4638, 0.7379, 0.0741]], "relaxed_in": "r²SCAN", "starting_structure": "a calculated one from the Open Quantum Materials Database"}, "ground_state": {"method": "r²SCAN", "program": "dft", "energy_above_hull_meV_per_atom": 25, "magnetic_order": "none"}, "run_times": {"this_property": ["r²SCAN single point with band energies, 5 runs (15 atoms, 60 k-points): from 12 s (bands at 136 k-points) to 17 s (bands at 320 k-points) on 16 vCPUs (Intel Xeon), summing to 74 s.", "BoltzTraP2, band interpolation and Boltzmann transport (15 atoms, 6 bands, 646 irreducible k-points): 14 s on 4 vCPUs (AMD EPYC).", "Together these used 21 vCPU-minutes."]}}